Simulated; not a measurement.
{"formula": "BaNb4O6", "space_group": "P4/mmm", "property": "core-level shift in X-ray photoemission", "of": {"line": "Nb 3d", "reference": "niobium, in space group 229"}, "method": {"name": "r²SCAN without spin–orbit coupling, with a core electron lifted to the Fermi level on one atom in a supercell of 44 atoms, and the valence electrons relaxed (ΔSCF). Our own script subtracts the reference crystal's result", "program": "VASP 6.6.1", "known_error": "In our tests on 43 lines of metals it missed the measured shifts by 0.3 eV on average, and Pd's and Pt's in intermetallics were about 0.6 too high."}, "notes": ["The sites of Nb are numbered as the structure lists them, and a value without a site is the mean over its atoms.", "A positive shift is a higher binding energy than the reference's. The initial-state part is from the level's depth in the ground state, and the screening part is positive where the hole is screened less well than in the reference. Satellites, vibrations and surfaces are left out.", "The level's depth is from the crystal's own cell, and the screening part from two runs of the supercell with the same settings, with the hole and without. There the hole's atom is a species of its own, and the others may have softer PAW files.", "The reference was calculated at its measured structure."], "structure": {"cell": {"a": 4.193, "c": 8.215}, "sites": [["Ba", "1a", 0, 0, 0], ["Nb", "2e", 0, 0.5, 0.5], ["Nb", "2h", 0.5, 0.5, 0.2536], ["O", "1b", 0, 0, 0.5], ["O", "1c", 0.5, 0.5, 0], ["O", "4i", 0, 0.5, 0.243]], "relaxed_in": "r²SCAN", "starting_structure": "a calculated one from the Materials Project"}, "values": {"binding_energy_from_the_fermi_level_eV": 204.16, "binding_energy_shift_eV": 1.86, "initial_state_part_eV": 1.81, "screening_part_eV": 0.05, "binding_energy_from_the_fermi_level_by_site_eV": {"Nb1": 203.94, "Nb2": 204.37}, "binding_energy_shift_by_site_eV": {"Nb1": 1.64, "Nb2": 2.07}, "initial_state_part_by_site_eV": {"Nb1": 1.41, "Nb2": 2.22}, "screening_part_by_site_eV": {"Nb1": 0.24, "Nb2": -0.14}, "counted_from": "the Fermi level", "reference_counted_from": "the Fermi level"}, "ground_state": {"method": "r²SCAN", "program": "our DFT code", "energy_above_hull_meV_per_atom": 0, "magnetic_order": "none"}, "run_times": {"this_property": ["VASP, r²SCAN ground state with its core levels, 2 runs: 19 s (1 atom, 23×23×23 k-mesh) and 2.1 min (11 atoms, 576 k-points) on 16 vCPUs (AMD EPYC).", "VASP, r²SCAN ΔSCF core-level binding energy from a ground state and a core-hole run, 3 runs: from 7.2 min (27 atoms, 4×4×4 k-mesh) to 16 min (44 atoms, 36 k-points) on 16 vCPUs, summing to 36 min.", "Together these used 10 vCPU-hours.", "Its runs, timed or not, include those on its reference."]}}